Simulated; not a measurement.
{"formula": "C", "space_group": "Fd-3m", "property": "a dopant's or impurity's charge states, levels and formation energy", "of": {"defect": "interstitial Ar"}, "series": ["Guests between the atoms in C (Fd-3m)", "Ar between the atoms in different crystals"], "results": {"r²SCAN": {"method": {"name": "r²SCAN supercell at one k-point, searched from several starting structures in PBEsol, corrected for its size, and set against HSE06's band edges, with the energies of the states that are stable or nearly so from a larger supercell of 280 atoms", "program": "VASP 6.6.1 for the supercells and the alignment of the band edges, and our DFT code for the host's permittivities, gap in HSE06 and competing phases, with our own scripts for the search, the relaxations and the size correction", "known_error": "As it's run here, against 10 measured levels of interstitials (all in Si or Ge), this method was 0.08 eV off on average, or 7% of the gap (18% at worst), where guessing mid-gap is 27% off. Any that it didn't find in the gap (2) count as at its edge. That passed our mark. The tests of the method as it's run here weren't blind: the calculation, and our rules for which values count, were refined after results on those cases had been seen, though nothing was fitted to them. Formation energies were checked only for 8 interstitial 3d metals in Si, and were 0.43 eV (16%) from measured ones on average, and mostly too low.", "formation_energies": "They are VASP's, all lowered by 0.17 eV, which is our DFT code's difference from it on single points at a charge of 0, each with its own elements. That is because VASP's PAW files here are lighter."}, "values": {"host_band_gap_in_HSE06_eV": 5.3, "stable_charges": [2, 1, 0], "transition_levels": [{"charges": "+2/+1", "above_valence_band_eV": 0.82, "below_conduction_band_eV": 4.47}, {"charges": "+1/0", "above_valence_band_eV": 1.56, "below_conduction_band_eV": 3.74}], "formation_energy_with_fermi_level_at_valence_band_top_eV": {"+2": 25.33, "+1": 26.16, "0": 27.71, "-1": 33.37}, "formation_energy_with_fermi_level_in_mid_gap_eV": 27.71, "growth_for_these_energies": {"favours_the_defect": "most", "chemical_potentials_from_elements_at_0_K_eV": {"Ar": 0.0}, "in_equilibrium_with": ["elemental Ar"]}, "unpaired_electrons": {"+2": 0, "+1": 1, "0": 0}, "capture_of_a_carrier": {"charge_before": 1, "captures": "electron", "zero_phonon_line_eV": 3.74, "relaxation_energy_eV": 0.19, "mean_phonon_energy_meV": 119, "huang_rhys_factor": 1.6, "classical_barrier_to_nonradiative_capture_eV": 16.29, "emission_peak_if_radiative_eV": 3.55, "emission_width_at_300_K_eV": 0.36}}, "bader_charges": {"method": "Bader's partition of r²SCAN's density in our DFT code, on VASP's structures and spins, in units of e. They are usually much smaller than formal charges.", "by_the_cell's_charge": {"+2": {"guest": 0.07, "nearest_neighbours": [{"element": "C", "count": 2, "mean_charge": 0.06, "in_the_perfect_crystal": 0.0}]}, "+1": {"guest": -0.1, "nearest_neighbours": [{"element": "C", "count": 3, "mean_charge": 0.0, "in_the_perfect_crystal": 0.0}]}, "0": {"guest": -0.13, "nearest_neighbours": [{"element": "C", "count": 3, "mean_charge": -0.02, "in_the_perfect_crystal": 0.0}]}}}, "second_code": {"method": "Our DFT code repeated the stable states in r²SCAN as single points on VASP's structures and spins, with its own PAW files and its own energies of the elements. It then searched each for a lower electronic state, with the spin free and the atoms held. The structures, the band edges, any change in a larger supercell and any hydrogen-like estimate are taken from the first calculation, so those aren't checked.", "levels_above_valence_band": {"(+2/+1)": {"VASP_eV": 0.82, "dft_eV": 0.77, "difference_as_percent_of_the_gap": -1.1}, "(+1/0)": {"VASP_eV": 1.56, "dft_eV": 1.53, "difference_as_percent_of_the_gap": -0.4}}, "formation_energy_from_the_elements_in_mid_gap": {"VASP_eV": 27.88, "dft_eV": 27.71, "difference_as_percent": -0.6}, "search_by_charge": {"+2": "It found no state more than 0.05 eV lower.", "+1": "It found no state more than 0.05 eV lower.", "0": "It found no state more than 0.05 eV lower."}}, "g0w0": {"method": "Our DFT code ran G₀W₀ from r²SCAN, without spin–orbit coupling, on the host's own cell, with a k-mesh of 6×6×6, and on the defect's closed shells, with the supercell's 128 sites and one k-point. A closed shell's quasiparticle gives the level with the atoms held, and our own code corrects that for the cell's size, taking its charge as a point. VASP's energy of the relaxation that follows is added where an electron leaves, and subtracted where one arrives. A level that takes several electrons at once is the mean of its steps. These levels weren't converged in the cell's size or checked against measurements, and a d or f level can depend strongly on the functional from which G₀W₀ starts.", "host's_gap_eV": 5.78, "levels": {"(+2/+1)": {"r²SCAN's_level_as_percent_of_HSE06's_gap": 16, "G₀W₀'s_level_above_its_valence_band_eV": 1.1, "as_percent_of_its_gap": 19, "steps": [{"from_charge": 2, "to_charge": 1, "G₀W₀'s_level_with_the_atoms_held_eV": 1.89, "r²SCAN's_relaxation_energy_eV": 1.09, "change_in_a_larger_supercell_eV": 0.3}]}, "(+1/0)": {"r²SCAN's_level_as_percent_of_HSE06's_gap": 29, "G₀W₀'s_level_above_its_valence_band_eV": 1.73, "as_percent_of_its_gap": 30, "steps": [{"from_charge": 0, "to_charge": 1, "G₀W₀'s_level_with_the_atoms_held_eV": 1.64, "r²SCAN's_relaxation_energy_eV": 0.19, "change_in_a_larger_supercell_eV": -0.1}]}}}}, "HSE06": {"method": {"name": "HSE06 supercell at one k-point, with the atoms relaxed from where r²SCAN left them after a search in PBEsol, and corrected for its size, with r²SCAN's changes of energy in a larger supercell of 280 atoms", "program": "Our DFT code, after the semilocal runs in VASP 6.6.1, with our own scripts for the search, the relaxations and the size correction", "known_error": "As it's run here, against 9 measured levels of interstitials (all in Si or Ge), this method was 0.13 eV off on average, or 12% of the gap (28% at worst), where guessing mid-gap is 26% off. Any that it didn't find in the gap (2) count as at its edge. That missed our pass mark, since it lacked over a fifth of the levels. It gave no value for 1 more. The tests of the method as it's run here weren't blind: the calculation, and our rules for which values count, were refined after results on those cases had been seen, though nothing was fitted to them."}, "values": {"host_band_gap_eV": 5.3, "stable_charges": [2, 1, 0], "transition_levels": [{"charges": "+2/+1", "above_valence_band_eV": 0.89, "below_conduction_band_eV": 4.41}, {"charges": "+1/0", "above_valence_band_eV": 1.36, "below_conduction_band_eV": 3.94}], "capture_of_a_carrier": {"charge_before": 1, "captures": "electron", "zero_phonon_line_eV": 3.94, "relaxation_energy_eV": 0.18, "mean_phonon_energy_meV": 126, "huang_rhys_factor": 1.4, "classical_barrier_to_nonradiative_capture_eV": 19.63, "emission_peak_if_radiative_eV": 3.76, "emission_width_at_300_K_eV": 0.36}}}, "DD-RSH-CAM": {"method": {"name": "DD-RSH-CAM supercell at one k-point, with the atoms relaxed from where r²SCAN left them after a search in PBEsol, and corrected for its size, with r²SCAN's changes of energy in a larger supercell of 280 atoms", "program": "Our DFT code, after the semilocal runs in VASP 6.6.1, with our own scripts for the search, the relaxations and the size correction", "known_error": "As it's run here, against 9 measured levels of interstitials (all in Si or Ge), this method was 0.23 eV off on average, or 20% of the gap (54% at worst), and mostly too high, where guessing mid-gap is 26% off. Any that it didn't find in the gap (2) count as at its edge. That missed our pass mark, since it lacked over a fifth of the levels. It gave no value for 1 more. The tests of the method as it's run here weren't blind: the calculation, and our rules for which values count, were refined after results on those cases had been seen, though nothing was fitted to them."}, "values": {"host_band_gap_eV": 5.56, "stable_charges": [2, 1, 0], "transition_levels": [{"charges": "+2/+1", "above_valence_band_eV": 1.08, "below_conduction_band_eV": 4.48}, {"charges": "+1/0", "above_valence_band_eV": 1.57, "below_conduction_band_eV": 3.99}], "capture_of_a_carrier": {"charge_before": 1, "captures": "electron", "zero_phonon_line_eV": 3.99, "relaxation_energy_eV": 0.18, "mean_phonon_energy_meV": 125, "huang_rhys_factor": 1.4, "classical_barrier_to_nonradiative_capture_eV": 20.34, "emission_peak_if_radiative_eV": 3.81, "emission_width_at_300_K_eV": 0.35}}}}, "agreement": "The functionals r²SCAN, HSE06 and DD-RSH-CAM agree that this defect can turn positive (a donor level), and that it is stable at a charge of +2, +1 and 0. A level counts here however deep it is, and needn't dope the crystal. Of the levels that can be compared, (+2/+1) differs most: r²SCAN, HSE06 and DD-RSH-CAM put it 15%, 17% and 19% of the way up their gaps, and differ by 4% of the gap. These results aren't independent: the hybrids start from r²SCAN's structures and spins, or from each other's, and try no other charge, and r²SCAN takes HSE06's band edges.", "formation_energy_from_the_elements_in_mid_gap": {"about": "The guest comes from its element at 0 K, and any atom that it replaces returns to its own, so no compound limits their chemical potentials. The Fermi level is in the middle of HSE06's gap, and each method has its own lowest charge there. The elements have r²SCAN's structures and magnetic orders in each method, but for weak moments and moves worth under 0.05 eV, and any change that r²SCAN found in a larger supercell is added in each. Unless it's noted otherwise, the r²SCAN and rev-vdW-DF2 values are VASP's, shifted by our DFT code's difference from it on single points in r²SCAN. The HSE06 value comes from the same code and supercells as its levels, with no dispersion forces. The rev-vdW-DF2 value comes from single points in VASP on r²SCAN's structures and spins, at each charge within 0.5 eV of the lowest in r²SCAN. HSE06's and rev-vdW-DF2's formation energies haven't been checked against measurements.", "r²SCAN": {"program": "VASP, shifted towards our DFT code", "charge": 0, "energy_eV": 27.71}, "HSE06": {"program": "our DFT code", "charge": 0, "energy_eV": 27.53, "by_charge_with_fermi_level_at_valence_band_top_eV": {"+2": 25.27, "+1": 26.16, "0": 27.53}}, "rev-vdW-DF2": {"program": "VASP, shifted towards our DFT code", "charge": 0, "energy_eV": 26.63}, "agreement": {"on_the_sign": "they agree", "spread_eV": 1.08, "spread_as_percent_of_the_mean_size": 4}}, "explaining_quantities": {"about": "These are for the first supercell, and the charges that came out stable, except those whose energy is only an estimate. Each functional relaxes from the last one's structure, and stops once it's predicted to gain under 8 meV more (16 in r²SCAN, after its first step), so distances may be a few hundredths of an Å off its own minimum, or still the last one's. One k-point can split bonds that should be equal, by as much as 6% for a soft centre in a narrow gap, and so a splitting of that size doesn't show a real distortion. A guest's move off its site may be false too. Orbitals are Kohn–Sham ones at the supercell's one k-point, which misses the band edges, and count from that functional's own valence-band top with no correction for the cell's charge, so they aren't transition levels. The nearest atoms needn't all be bonded.", "host_band_edges_on_r²SCAN's_structure_with_the_mean_potentials_aligned": {"r²SCAN": {"valence_band_top_eV": 0.0, "conduction_band_bottom_eV": 4.33}, "HSE06": {"valence_band_top_eV": -0.6, "conduction_band_bottom_eV": 4.7}}, "host_static_permittivity_in_r²SCAN_principal_values": [5.8, 5.8, 5.8], "r²SCAN": {"moments_and_shares": "within VASP's atomic spheres", "by_charge": {"+2": {"nearest_atoms_Å": {"C": [1.6, 1.64, 2.12, 2.13]}, "largest_move_of_a_host_atom_Å": 0.87, "the_cell's_moment_μB": 0, "highest_filled_orbital": {"eV": -0.59, "percent_on_the_guest": 0}, "lowest_empty_orbital": {"eV": 1.8, "percent_on_the_guest": 27}}, "+1": {"nearest_atoms_Å": {"C": [1.51, 1.66, 1.68, 2.14]}, "largest_move_of_a_host_atom_Å": 0.65, "the_cell's_moment_μB": 1, "moment_on_the_guest_μB": 0.01, "highest_filled_orbital": {"eV": -0.08, "percent_on_the_guest": 5}, "lowest_empty_orbital": {"eV": 1.61, "percent_on_the_guest": 2}}, "0": {"nearest_atoms_Å": {"C": [1.46, 1.68, 1.68, 2.17]}, "largest_move_of_a_host_atom_Å": 0.65, "the_cell's_moment_μB": 0, "highest_filled_orbital": {"eV": 1.4, "percent_on_the_guest": 2}, "lowest_empty_orbital": {"eV": 4.86, "percent_on_the_guest": 9}}}}, "HSE06": {"moments_and_shares": "Hirshfeld's and Voronoi's, in our DFT code", "by_charge": {"+2": {"nearest_atoms_Å": {"C": [1.6, 1.64, 2.12, 2.13]}, "largest_move_of_a_host_atom_Å": 0.88, "the_cell's_moment_μB": 0, "highest_filled_orbital": {"eV": -0.62, "percent_on_the_guest": 0}, "lowest_empty_orbital": {"eV": 2.71, "percent_on_the_guest": 23}}, "+1": {"nearest_atoms_Å": {"C": [1.51, 1.65, 1.68, 2.14]}, "largest_move_of_a_host_atom_Å": 0.66, "the_cell's_moment_μB": 1, "moment_on_the_guest_μB": 0.09, "highest_filled_orbital": {"eV": 0.0, "percent_on_the_guest": 14}, "lowest_empty_orbital": {"eV": 2.22, "percent_on_the_guest": 6}}, "0": {"nearest_atoms_Å": {"C": [1.46, 1.68, 1.68, 2.17]}, "largest_move_of_a_host_atom_Å": 0.66, "the_cell's_moment_μB": 0, "highest_filled_orbital": {"eV": 1.42, "percent_on_the_guest": 6}, "lowest_empty_orbital": {"eV": 5.85, "percent_on_the_guest": 11}}}}, "DD-RSH-CAM": {"moments_and_shares": "Hirshfeld's and Voronoi's, in our DFT code", "by_charge": {"+2": {"nearest_atoms_Å": {"C": [1.6, 1.64, 2.12, 2.13]}, "largest_move_of_a_host_atom_Å": 0.88, "the_cell's_moment_μB": 0, "highest_filled_orbital": {"eV": -0.64, "percent_on_the_guest": 0}, "lowest_empty_orbital": {"eV": 3.12, "percent_on_the_guest": 22}}, "+1": {"nearest_atoms_Å": {"C": [1.5, 1.65, 1.67, 2.14]}, "largest_move_of_a_host_atom_Å": 0.66, "the_cell's_moment_μB": 1, "moment_on_the_guest_μB": 0.09, "highest_filled_orbital": {"eV": -0.02, "percent_on_the_guest": 14}, "lowest_empty_orbital": {"eV": 2.63, "percent_on_the_guest": 6}}, "0": {"nearest_atoms_Å": {"C": [1.46, 1.67, 1.67, 2.17]}, "largest_move_of_a_host_atom_Å": 0.66, "the_cell's_moment_μB": 0, "highest_filled_orbital": {"eV": 1.41, "percent_on_the_guest": 6}, "lowest_empty_orbital": {"eV": 6.15, "percent_on_the_guest": 9}}}}}, "structure": {"host": {"relaxed_in": "r²SCAN", "relaxed_by": "our DFT code", "origin_choice": 2, "cell": {"a": 3.56}, "sites": [["C", "8a", 0.125, 0.125, 0.125]], "starting_structure": "a measured one from the Crystallography Open Database"}, "defect_in_r²SCAN": {"supercell_vectors_Å": [[7.119, -7.119, 0.0], [7.119, 0.0, 7.119], [0.0, -7.119, 7.119]], "the_16_nearest_atoms_from_the_guest_by_charge_Å": {"+2": [["C", 1.51, 0.41, 0.35], ["C", -0.32, -1.11, -1.16], ["C", -0.26, 1.51, 1.46], ["C", -1.08, -1.84, -0.04], ["C", -1.07, 0.01, -1.88], ["C", -1.04, 0.15, 1.93], ["C", -1.03, 1.97, 0.1], ["C", -1.92, -0.81, 0.91], ["C", -1.91, 0.96, -0.86], ["C", 1.91, -0.85, 0.97], ["C", 1.17, 1.45, 1.4], ["C", 1.9, 1.02, -0.91], ["C", 0.81, -1.68, 1.76], ["C", 0.81, 1.81, -1.73], ["C", 0.8, -1.8, -1.85], ["C", -0.09, -2.61, 0.86]], "+1": [["C", -1.51, -0.04, -0.04], ["C", 0.24, 1.16, 1.16], ["C", 0.23, -1.18, -1.18], ["C", 1.02, 1.88, 0.06], ["C", 1.02, 0.06, 1.89], ["C", 1.01, -0.08, -1.9], ["C", 1.01, -1.9, -0.08], ["C", 1.86, 0.88, -0.9], ["C", 1.86, -0.9, 0.88], ["C", -1.94, 0.93, -0.96], ["C", -1.94, -0.96, 0.93], ["C", -0.85, 1.73, -1.76], ["C", -0.85, -1.76, 1.73], ["C", -0.86, 1.82, 1.82], ["C", 2.74, -0.01, -0.01], ["C", -0.86, -1.85, -1.85]], "0": [["C", -1.46, 0.0, 0.01], ["C", 0.32, 1.17, 1.17], ["C", 0.31, -1.17, -1.17], ["C", 1.07, 1.88, 0.07], ["C", 1.07, 0.07, 1.89], ["C", 1.07, -0.08, -1.89], ["C", 1.07, -1.89, -0.07], ["C", 1.91, 0.88, -0.89], ["C", 1.91, -0.89, 0.88], ["C", -1.9, 0.94, -0.94], ["C", -1.9, -0.94, 0.94], ["C", -0.82, 1.74, -1.74], ["C", -0.82, -1.74, 1.74], ["C", -0.8, 1.82, 1.82], ["C", -0.8, -1.83, -1.82], ["C", 2.79, 0.0, 0.0]]}}}, "notes": {"on all the methods": ["Where this defect is positive, the Ar atom itself probably stays neutral, and the carriers lie mostly on the host's atoms, so those levels aren't Ar's own. It wasn't tested whether the same distortion would hold them without the Ar, and no barrier to it was calculated.", "Charges from +2 to −2 were calculated, in a supercell of 128 atoms whose images lie 10.1 Å apart. There, at one mean-value k-point, away from Γ, VASP relaxed 122 defect structures with PBEsol, and then, with r²SCAN, the best at each charge that the defect held. A relaxation stops, often at its first step in the second functional, once it is predicted to gain under 4 meV more in the first or 8 meV in the second (16 after its first step), and that gain is counted. One that runs out of steps may have up to 50 meV left. The size correction (after Kumagai and Oba) uses a static permittivity of 5.8. Of the structures in PBEsol, 96 began from random places, at charges of +2, +1, 0 and −1. An earlier best structure at each such charge was also relaxed further in PBEsol, towards a tolerance of 0.2 meV. Where PBEsol left other forms near the best there, the lowest few were relaxed in r²SCAN too. Last, one in PBEsol began from the best structure of a nearby charge. That stage, with its finds carried to nearby charges, lowered the first supercell's own state by 0.55 eV at +2, 1.10 eV at +1, 2.77 eV at 0 and 0.59 eV at −1.", "Only its likeliest places and some random ones were calculated, so a lower one may have been missed.", "A guest that takes a host atom's site, and leaves that atom between the others, can count as this defect too, but the search often misses such forms. The values aren't compared with those of the two as separate defects, which may cost less.", "Only the nearest neighbours are listed, so longer bonds may be left out.", "Every value leaves out spin–orbit coupling, which in r²SCAN hardly changes the host's gap.", "The host was relaxed with its symmetry kept. On a coarser k-mesh that both codes took, VASP's gap with the supercell's PAW files differs from our DFT code's in HSE06 by −0.018 eV (−0.3%), and in DD-RSH-CAM by −0.009 eV (−0.2%).", "DD-RSH-CAM's share of exact exchange comes from the electronic permittivity in r²SCAN, and wasn't made self-consistent. Fitted to the screening in the random-phase approximation on r²SCAN's bands, its inverse range is 1.68 Å⁻¹.", "The search can still miss a lower structure. In 91 settled defects of a random sample, twelve further random starting structures at each charge that they held lowered the least energy at some Fermi level by over 0.1 eV in 11, in r²SCAN's first supercell. The median of those falls was 0.4 eV (17% of the gap), and the largest 1.9 eV. Counting unstable charges too, 27 of 424 states fell by over 0.1 eV. This record's search had one more round than was tested there, and how often that still misses a structure wasn't measured.", "To scale any error here, 0.1 eV is 1.9% of this crystal's gap in HSE06. The tests and other runs of ours that the methods' notes cite mostly used earlier builds of the programs."], "on r²SCAN": ["Aligned by the mean electrostatic potential, HSE06's valence-band top lies 0.60 eV below r²SCAN's, and its conduction-band bottom 0.38 eV above r²SCAN's, whose gap is 4.33 eV with the supercell's settings. Unless it is said below, a deep level stays put while those edges move, so its depth changes by that edge's shift.", "With r²SCAN, VASP also relaxed the states that are stable or nearly so in a larger supercell, of 280 atoms whose images lie 12.8 Å apart, and corrected them likewise. That changed their energies by −0.50 eV at +2, −0.20 eV at +1 and −0.31 eV at 0. The results include those changes, while the structures and the relaxation that follows a capture are the first cell's. Any other charge takes the change of the nearest one that was repeated. Counting from the valence-band top, the first cell alone gave (+2/+1) at 0.52 eV; (+1/0) at 1.66 eV. A still larger cell might move (+2/+1), (+1/0) and the formation energy by up to as much again, either way.", "No negative state was found to be stable in the gap (though the crossing (0/−1) lies only 0.36 eV inside the conduction band).", "At a charge of 0, it has 3 C at 1.46 to 1.68 Å. At a charge of +1, with one unpaired electron and 59% of the atoms' spin on one C, it has 3 C at 1.51 to 1.68 Å. At a charge of +2, it has 2 C at 1.60 to 1.64 Å, and 2 C atoms have moved 0.8 to 0.9 Å away from it.", "At a charge of +1 the defect can capture an electron from the conduction-band bottom, which frees 3.74 eV. The atoms then move, by 0.5 amu^½ Å in mass-weighted distance, and give 0.19 eV to phonons, so the emission peaks at 3.55 eV. By the forces that set off that motion, the phonons' mean energy is 119 meV, and so the Huang–Rhys factor is 1.6. That makes the band 0.36 eV wide at half its height in the cold, and 0.36 eV at 300 K. The two states' parabolas cross 16.3 eV up, which is the classical barrier to capture without light. Any error in HSE06's gap passes into these energies. Stiff modes rule the phonons' mean energy, so the Huang–Rhys factor is a lower bound. In our tests of an earlier version of this method in GaN, emission peaks were 0.15 to 0.9 eV too low, or 4 to 26% of its gap.", "With the Fermi level at the valence-band top, the formation energy is 39.93 eV at a charge of −2. By these runs that charge is never stable, and in a larger cell the defect may not keep it.", "The size correction reaches 2.0 eV in the first supercell, so the energy at a charge of +2 is less sure. HSE06 often makes so wide a gap too narrow, by a few tenths of an eV or, in the widest, by over 2 eV, so levels may lie further from one edge or both than is given, and one just inside the true gap may be missed. The edges' error also passes into the formation energies of charged states, and of those with a shallow or localised carrier.", "The chemical potentials rest on energies at 0 K in r²SCAN, by our DFT code, of the elements, the host and any competing phases, each relaxed within its symmetry and searched for lower magnetic states in small cells. Those phases were picked from lists of known and predicted crystals by earlier calculations and learned potentials' estimates, so one may have been missed. Unmeasured cells that seem to be only the host with a little of the guest weren't counted."], "on HSE06": ["Our DFT code then relaxed the perfect cell and five of the defect's structures in HSE06, on the same lattice. The perfect cell's atoms hardly moved. The valence-band top is the perfect cell's highest level, moved by HSE06's step from its k-point to the true top, and the gap of 5.3 eV is HSE06's by our DFT code.", "At each structure's end our DFT code searched for a lower electronic state, with the net spin free. The atoms were held in that search, so it can miss a state that is lower only once they have moved. For the states that count it found none more than 0.03 eV lower.", "With r²SCAN, VASP also relaxed the states that are stable or nearly so in a larger supercell, of 280 atoms whose images lie 12.8 Å apart, and corrected them likewise. That changed their energies by −0.50 eV at +2, −0.20 eV at +1 and −0.31 eV at 0. HSE06 wasn't run in that cell, and its energies at those charges are given the same changes. A still larger cell might move a level by up to as much again, either way. Any other charge takes the change of the nearest one that was repeated.", "As the Fermi level rises through the gap, the defect's charge goes from +2 to +1, then 0. (+2/+1) lies 0.89 eV above the valence-band top and 4.41 eV below the conduction-band bottom. (+1/0) lies 1.36 eV above the valence-band top and 3.94 eV below the conduction-band bottom. No negative state was found to be stable in the gap.", "Counting from the valence-band top, the study from r²SCAN's energies, in the same gap, has (+2/+1) at 0.83 eV; (+1/0) at 1.56 eV.", "At a charge of 0, it has 3 C at 1.46 to 1.68 Å. At a charge of +1, with one unpaired electron and 45% of the atoms' spin on one C, it has 3 C at 1.51 to 1.68 Å. At a charge of +2, it has 2 C at 1.60 to 1.64 Å, and 2 C atoms have moved 0.8 to 0.9 Å away from it.", "The defect's own relaxation in HSE06 gained 0.01 eV at +2, 0.01 eV at +1, 0.01 eV at 0, 0.01 eV at −1 and 0.05 eV at −2.", "At a charge of +1 the defect can capture an electron from the conduction-band bottom, which frees 3.94 eV. The atoms then move, by 0.4 amu^½ Å in mass-weighted distance, and give 0.18 eV to phonons, so the emission peaks at 3.76 eV. By the forces that set off that motion, the phonons' mean energy is 126 meV, and so the Huang–Rhys factor is 1.4. That makes the band 0.35 eV wide at half its height in the cold, and 0.36 eV at 300 K. The two states' parabolas cross 19.6 eV up, which is the classical barrier to capture without light. Any error in HSE06's gap passes into these energies. Stiff modes rule the phonons' mean energy, so the Huang–Rhys factor is a lower bound. This hybrid's light, as it's calculated here, wasn't checked against measurement.", "HSE06 often makes so wide a gap too narrow, by a few tenths of an eV or, in the widest, by over 2 eV, so levels may lie further from one edge or both than is given, and one just inside the true gap may be missed."], "on DD-RSH-CAM": ["Our DFT code then relaxed the perfect cell and five of the defect's structures in DD-RSH-CAM, on the same lattice. The perfect cell's atoms hardly moved. The valence-band top is the perfect cell's highest level, moved by DD-RSH-CAM's step from its k-point to the true top, and the gap of 5.6 eV is DD-RSH-CAM's by our DFT code. DD-RSH-CAM's share of exact exchange falls from 100% at short range to 17% at long range, which is the inverse of the crystal's electronic permittivity, and is half way between at 0.3 Å.", "At each structure's end our DFT code searched for a lower electronic state, with the net spin free. The atoms were held in that search, so it can miss a state that is lower only once they have moved. For the states that count it found none more than 0.03 eV lower.", "With r²SCAN, VASP also relaxed the states that are stable or nearly so in a larger supercell, of 280 atoms whose images lie 12.8 Å apart, and corrected them likewise. That changed their energies by −0.50 eV at +2, −0.20 eV at +1 and −0.31 eV at 0. DD-RSH-CAM wasn't run in that cell, and its energies at those charges are given the same changes. A still larger cell might move a level by up to as much again, either way. Any other charge takes the change of the nearest one that was repeated.", "As the Fermi level rises through the gap, the defect's charge goes from +2 to +1, then 0. (+2/+1) lies 1.08 eV above the valence-band top and 4.48 eV below the conduction-band bottom. (+1/0) lies 1.57 eV above the valence-band top and 3.99 eV below the conduction-band bottom. No negative state was found to be stable in the gap (though the crossing (0/−1) lies only 0.42 eV inside the conduction band).", "Counting from the valence-band top, the study from r²SCAN's energies, in HSE06's gap of 5.3 eV, has (+2/+1) at 0.83 eV; (+1/0) at 1.56 eV. That puts (+2/+1) 4.47 eV and (+1/0) 3.74 eV below HSE06's conduction-band bottom.", "At a charge of 0, it has 3 C at 1.46 to 1.67 Å. At a charge of +1, with one unpaired electron and 45% of the atoms' spin on one C, it has 3 C at 1.50 to 1.67 Å. At a charge of +2, it has 2 C at 1.60 to 1.64 Å, and 2 C atoms have moved 0.8 to 0.9 Å away from it.", "The defect's own relaxation in DD-RSH-CAM gained 0.01 eV at +2, 0.01 eV at +1, 0.01 eV at 0, 0.01 eV at −1 and 0.04 eV at −2.", "At a charge of +1 the defect can capture an electron from the conduction-band bottom, which frees 3.99 eV. The atoms then move, by 0.4 amu^½ Å in mass-weighted distance, and give 0.18 eV to phonons, so the emission peaks at 3.81 eV. By the forces that set off that motion, the phonons' mean energy is 125 meV, and so the Huang–Rhys factor is 1.4. That makes the band 0.35 eV wide at half its height in the cold, and 0.35 eV at 300 K. The two states' parabolas cross 20.3 eV up, which is the classical barrier to capture without light. Any error in DD-RSH-CAM's gap passes into these energies. Stiff modes rule the phonons' mean energy, so the Huang–Rhys factor is a lower bound. This hybrid's light, as it's calculated here, wasn't checked against measurement."]}, "run_times": ["HSE06 single point, with a search for lower states, in our DFT code (128 atoms): 159 s on 8 vCPUs (AMD EPYC).", "HSE06 relaxation, with a search for lower states, in our DFT code, 3 runs (128 to 129 atoms): 114 to 222 s each on 8 vCPUs (AMD EPYC).", "HSE06 band edges of the host in our DFT code (2 atoms): 4 s on 16 vCPUs (AMD EPYC).", "HSE06 relaxation, with a search for lower states, in our DFT code, 4 runs (129 atoms): 12 to 19 s each on one H200.", "DD-RSH-CAM single point, with a search for lower states, in our DFT code (128 atoms): 202 s on 8 vCPUs (AMD EPYC).", "DD-RSH-CAM relaxation, with a search for lower states, in our DFT code, 3 runs (128 to 129 atoms): 118 to 466 s each on 8 vCPUs (AMD EPYC, Intel Xeon).", "DD-RSH-CAM band edges of the host in our DFT code (2 atoms): 6 s on 16 vCPUs (AMD EPYC).", "DD-RSH-CAM relaxation, with a search for lower states, in our DFT code, 4 runs (129 atoms): 17 to 23 s each on one H200.", "HSE06 single point, with a search for lower states, in our DFT code (129 atoms): 8 s on one H200.", "DD-RSH-CAM single point, with a search for lower states, in our DFT code (129 atoms): 10 s on one H200.", "HSE06 single point of a reference in our DFT code (1 atoms): 7 s on 8 vCPUs (Intel Xeon).", "r²SCAN single point, with a search for lower states, in our DFT code, 4 runs (128 to 129 atoms): 28 to 42 s each on 8 vCPUs (AMD EPYC, Intel Xeon).", "r²SCAN single point of a reference in our DFT code (1 atoms): 6 s on 8 vCPUs (Intel Xeon).", "G₀W₀ of the host in our DFT code (2 atoms): 8 s on 16 vCPUs (AMD EPYC).", "G₀W₀ of a doped supercell in our DFT code, 2 runs (129 atoms): 39 to 143 s each on 16 vCPUs (AMD EPYC, Intel Xeon)."]}